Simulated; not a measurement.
{"formula": "InZrS2", "space_group": "R3m", "property": "relaxed structure and formation energy", "method": {"name": "r²SCAN", "program": "dft", "known_error": "On compounds other than oxides and halides in our tests, it missed measured formation enthalpies by 0.06 eV per atom and volumes by 1.6% on average. Its competing phases and elements may have used any of our builds. Put on one zero, their energies agreed within 0.13 meV per atom in nine of ten, but about one magnetic run in fifty ended in another state."}, "notes": ["A learned potential took the relaxation's first steps, and DFT finished it. No distortion of lower symmetry was looked for, except any that an order of spins or orbitals brings, so the crystal may be unstable against one.", "The hull is built from a list of measured and predicted phases of these elements, in the same method. Most of those were relaxed by a learned potential and then loosely by DFT, which in a few left the potential's cell as it was.", "In our tests the cohesive energies of 22 transition metals missed by 0.4 eV per atom on average, and a compound carries its elements' errors in proportion.", "The states at the Fermi level are averaged over about 0.1 eV.", "A label such as S1 counts that element's sites, in the structure's order.", "The formation energy is relative to tetragonal In, ω-Zr (lower in r²SCAN than its usual form) and orthorhombic S₈."], "caution": "Some of these results are doubtful; see the notes after them.", "structure": {"cell": {"a": 3.595, "c": 25.188}, "sites": [["In", "3a", 0, 0, 0], ["Zr", "3a", 0, 0, 0.1633], ["S", "3a", 0, 0, 0.5571], ["S", "3a", 0, 0, 0.769]], "relaxed_in": "r²SCAN", "before_relaxation": {"source": "a calculated one from the Alexandria database", "space_group": "R3m", "cell": {"a": 3.604, "c": 24.801}, "sites": [["In", "3a", 0, 0, 0], ["Zr", "3a", 0, 0, 0.1632], ["S", "3a", 0, 0, 0.5589], ["S", "3a", 0, 0, 0.7671]]}}, "values": {"formation_energy_eV_per_atom": -1.301, "energy_above_hull_meV_per_atom": 46, "cohesive_energy_eV_per_atom": 4.8, "band_gap_eV": 0.0, "states_at_fermi_level_per_eV_per_atom": 0.49, "unenhanced_sommerfeld_coefficient_mJ_per_K2_per_mol_of_atoms": 1.16, "density_g_per_cm3": 4.78, "volume_Å3_per_atom": 23.49, "magnetic_order": "none", "dimensions_of_bonding": 3, "is_polar": true, "nearest_neighbours_Å": {"Zr–S": 2.57, "In–S": 3.31}, "neighbours": {"In": "6 S (3 at 3.31 and 3 at 3.45 Å) and 6 In at 3.59 Å", "Zr": "6 S (3 at 2.57 and 3 at 2.58 Å) and 6 Zr at 3.59 Å [ZrS₆ octahedron]", "S1": "3 Zr at 2.57 Å and 3 In at 3.45 Å", "S2": "3 Zr at 2.58 Å and 3 In at 3.31 Å"}, "lowest_mixture_of_other_formulas": [{"formula": "Zr5S8", "space_group": "R-3m", "share_of_atoms": 0.65, "formation_energy_eV_per_atom": -1.854, "structure_is_by_analogy": true}, {"formula": "InS", "space_group": "P6_3/mmc", "share_of_atoms": 0.2, "formation_energy_eV_per_atom": -0.707, "structure_is_by_analogy": true}, {"formula": "In", "share_of_atoms": 0.15}], "energy_above_that_mixture_meV_per_atom": 46}, "notes_on_the_results": {"notes": ["Through its 6 S, In shares a face with 1 Zr, edges with 6 In and 3 Zr, and corners with 9 Zr. Through its 6 S, Zr shares a face with 1 In, edges with 3 In and 6 Zr, and corners with 9 In.", "Another structure of this formula, one from Alexandria in space group P-3m1, lies 9 meV per atom below the crystal. That structure has a formation energy of −1.309 eV per atom and 23.3 Å³ per atom, and is listed with 4 atoms in its primitive cell. On its own mesh of k-points, that structure's gap is zero in r²SCAN.", "The InS in the mixture lies 5 meV per atom below a measured form, which is in space group Pnnm (COD 1540925).", "No lower state came from starting with parallel or opposed spins."]}, "run_times": {"relaxation_and_ground_state": ["The learned potential PET-MAD, first guess at the structure, which DFT may not use (4 atoms): 16 s on 4 vCPUs (AMD EPYC).", "r²SCAN single point, 7 runs: from 5 s (4 atoms, 432 k-points, light settings) to 15 s (8 atoms, 200 k-points, spin-polarised, light settings) on 4 vCPUs (Intel Xeon), summing to 59 s.", "r²SCAN single point, 2 runs (8 atoms, spin-polarised, light settings): 5 s (216 k-points) and 8 s (200 k-points) on 16 vCPUs.", "r²SCAN relaxation (4 atoms, 512 k-points, 7 steps): 14 s on 4 vCPUs (Intel Xeon).", "r²SCAN relaxation (4 atoms, 2,700 k-points, 5 steps): 7 s on 16 vCPUs (AMD EPYC).", "r²SCAN single point with band energies (4 atoms, 578 k-points, bands at 267 k-points): 19 s on 4 vCPUs (Intel Xeon).", "Together these used 13 vCPU-minutes."]}}